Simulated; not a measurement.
{"material": "amorphous Ca₀.₇Zr₀.₃O₁.₃ on 4H-SiC", "family": "amorphous insulators on GaN and silicon carbide", "design": {"channel": "4H-SiC", "host": "Ca", "guest": "Zr", "share": 0.3, "nitrogen": 0}, "what": "one periodic stack of amorphous Ca₀.₇Zr₀.₃O₁.₃ and 4H-SiC(0001), with two interfaces", "formula": "Ca30Zr13C120H24O68Si120", "method": "Quenched from the melt with the learned potential PET-MAD, and partly relaxed in r²SCAN with the channel's inner planes held. The barriers use this stack's line-up, HSE06 edges for the channel, and dielectric-dependent PBE0 edges for the vibrating glass. The channel is two mirrored halves, whose backs are capped with hydrogen and face each other across a gap.", "check_against_measurements": {"summary": "Barriers for holes were compared with 18 photoemission values from three groups, mostly of simple oxides on GaN. A change of insulator within one group's values was 0.63 eV off, against 1.03 eV for predicting no change, but among the metal oxides alone it was hardly better than predicting no change. Barriers for electrons failed the same check (1.6 eV off, no better than no change), and oxynitrides, the interface's own dipole and the other properties are unchecked.", "properties": {"barrier for holes": {"bar": "missed, with an error in a change of 0.63 eV, where 0.5 was allowed and predicting no change gives 1.03", "least_change_taken_as_resolved": "0.65 eV"}}, "failed": {"barrier for electrons": "an error in a change of 1.63 eV, against a bar of 0.50 and 1.60 for predicting no change"}}, "known_limit": "Against 12 measured cases on GaN and SiC, ten of this method's conduction edges were within about 0.8 eV, as often high as low. MgO's was about 3 eV too low, and that of an oxide of Al and Ti 1.5 eV too high. So a change in the barrier for electrons between insulators was no better than predicting none.", "caveats": ["By our own rule, a cell is partly crystallised if its cations' strongest Bragg peak is over half a perfect crystal's. Glassy ones have 0.15 to 0.4 of it, and some lie between.", "The hybrid's gaps of these glasses can miss those of real films by about 2 eV either way. Silica's is 9.9 eV against a measured 8.9 (Afanas'ev and Stesmans, 2000), and MgO's barriers on GaN are 2.3 eV for holes and 0.1 for electrons, against a measured 1.2 and 2.8 (Supardan and colleagues, 2019)."], "quench_ps": 13.8, "partly_crystallised": false, "strongest_bragg_peak_of_the_cations": 0.19, "barriers_ev": {"electrons": -0.711, "holes": 3.154}, "r2scan_gap_at_one_k_point_ev": 1.494, "largest_force_left_ev_angstrom": 0.085, "structure_from_learned_potential": {"lattice_angstrom": [[9.228, 5.328, 0.0], [-9.228, 5.328, 0.0], [0.0, 0.0, 47.879]], "sites_fractional": [["Si", 1.0, 0.5017, 0.5718], ["Si", 0.165, 0.8324, 0.5732], ["Si", 0.0078, 0.0068, 0.5715], ["Si", 0.1663, 0.336, 0.5727], ["Si", 0.3348, 0.669, 0.5739], ["Si", 0.3334, 0.1698, 0.5727], ["Si", 0.499, 0.4991, 0.573], ["Si", 0.6674, 0.8362, 0.5726], ["Si", 0.5001, 0.004, 0.573], ["Si", 0.669, 0.338, 0.5725], ["Si", 0.8327, 0.6764, 0.573], ["Si", 0.8312, 0.1629, 0.5741], ["C", 0.1685, 0.6682, 0.5595], ["C", 0.3317, 0.0014, 0.56], ["C", 0.1699, 0.1723, 0.5588], ["C", 0.3333, 0.5018, 0.5598], ["C", 0.5009, 0.8364, 0.56], ["C", 0.5003, 0.334, 0.5594], ["C", 0.6642, 0.6683, 0.5596], ["C", 0.8359, 0.0005, 0.5597], ["C", 0.6683, 0.1691, 0.5597], ["C", 0.8345, 0.5073, 0.5597], ["C", 0.0018, 0.8371, 0.5592], ["C", 0.9976, 0.3319, 0.5599], ["Si", 0.1673, 0.6671, 0.5201], ["Si", 0.333, 0.0002, 0.5203], ["Si", 0.1674, 0.1678, 0.5196], ["Si", 0.3332, 0.5004, 0.5202], ["Si", 0.4999, 0.8336, 0.5203], ["Si", 0.4998, 0.3332, 0.52], ["Si", 0.6661, 0.6668, 0.52], ["Si", 0.8336, 0.0001, 0.52], ["Si", 0.6671, 0.1671, 0.5203], ["Si", 0.8334, 0.5016, 0.5201], ["Si", 0.0002, 0.8337, 0.5199], ["Si", 0.9992, 0.3327, 0.5202], ["C", 0.1667, 0.5, 0.5067], ["C", 0.3333, 0.8333, 0.5067], ["C", 0.1667, 1.0, 0.5067], ["C", 0.3333, 0.3333, 0.5067], ["C", 0.5, 0.6667, 0.5067], ["C", 0.5, 0.1667, 0.5067], ["C", 0.6667, 0.5, 0.5067], ["C", 0.8333, 0.8333, 0.5067], ["C", 0.6667, 1.0, 0.5067], ["C", 0.8333, 0.3333, 0.5067], ["C", 0.0, 0.6667, 0.5067], ["C", 0.0, 0.1667, 0.5067], ["Si", 0.1667, 0.5, 0.4672], ["Si", 0.3333, 0.8333, 0.4672], ["Si", 0.1667, 1.0, 0.4672], ["Si", 0.3333, 0.3333, 0.4672], ["Si", 0.5, 0.6667, 0.4672], ["Si", 0.5, 0.1667, 0.4672], ["Si", 0.6667, 0.5, 0.4672], ["Si", 0.8333, 0.8333, 0.4672], ["Si", 0.6667, 1.0, 0.4672], ["Si", 0.8333, 0.3333, 0.4672], ["Si", 0.0, 0.6667, 0.4672], ["Si", 0.0, 0.1667, 0.4672], ["C", 0.1667, 0.6667, 0.454], ["C", 0.3333, 0.0, 0.454], ["C", 0.1667, 0.1667, 0.454], ["C", 0.3333, 0.5, 0.454], ["C", 0.5, 0.8333, 0.454], ["C", 0.5, 0.3333, 0.454], ["C", 0.6667, 0.6667, 0.454], ["C", 0.8333, 0.0, 0.454], ["C", 0.6667, 0.1667, 0.454], ["C", 0.8333, 0.5, 0.454], ["C", 0.0, 0.8333, 0.454], ["C", 0.0, 0.3333, 0.454], ["Si", 0.1667, 0.6667, 0.4146], ["Si", 0.3333, 0.0, 0.4146], ["Si", 0.1667, 0.1667, 0.4146], ["Si", 0.3333, 0.5, 0.4146], ["Si", 0.5, 0.8333, 0.4146], ["Si", 0.5, 0.3333, 0.4146], ["Si", 0.6667, 0.6667, 0.4146], ["Si", 0.8333, 0.0, 0.4146], ["Si", 0.6667, 0.1667, 0.4146], ["Si", 0.8333, 0.5, 0.4146], ["Si", 0.0, 0.8333, 0.4146], ["Si", 0.0, 0.3333, 0.4146], ["C", 1.0, 0.5, 0.4016], ["C", 0.1667, 0.8333, 0.4016], ["C", 0.0, 0.0, 0.4016], ["C", 0.1667, 0.3333, 0.4016], ["C", 0.3333, 0.6667, 0.4016], ["C", 0.3333, 0.1667, 0.4016], ["C", 0.5, 0.5, 0.4016], ["C", 0.6667, 0.8333, 0.4016], ["C", 0.5, 1.0, 0.4016], ["C", 0.6667, 0.3333, 0.4016], ["C", 0.8333, 0.6667, 0.4016], ["C", 0.8333, 0.1667, 0.4016], ["Si", 1.0, 0.5, 0.362], ["Si", 0.1667, 0.8333, 0.362], ["Si", 0.0, 0.0, 0.362], ["Si", 0.1667, 0.3333, 0.362], ["Si", 0.3333, 0.6667, 0.362], ["Si", 0.3333, 0.1667, 0.362], ["Si", 0.5, 0.5, 0.362], ["Si", 0.6667, 0.8333, 0.362], ["Si", 0.5, 1.0, 0.362], ["Si", 0.6667, 0.3333, 0.362], ["Si", 0.8333, 0.6667, 0.362], ["Si", 0.8333, 0.1667, 0.362], ["C", 0.1667, 0.6667, 0.3488], ["C", 0.3333, 0.0, 0.3488], ["C", 0.1667, 0.1667, 0.3488], ["C", 0.3333, 0.5, 0.3488], ["C", 0.5, 0.8333, 0.3488], ["C", 0.5, 0.3333, 0.3488], ["C", 0.6667, 0.6667, 0.3488], ["C", 0.8333, 0.0, 0.3488], ["C", 0.6667, 0.1667, 0.3488], ["C", 0.8333, 0.5, 0.3488], ["C", 0.0, 0.8333, 0.3488], ["C", 0.0, 0.3333, 0.3488], ["H", 0.1667, 0.6667, 0.3265], ["H", 0.3333, 0.0, 0.3265], ["H", 0.1667, 0.1667, 0.3265], ["H", 0.3333, 0.5, 0.3265], ["H", 0.5, 0.8333, 0.3265], ["H", 0.5, 0.3333, 0.3265], ["H", 0.6667, 0.6667, 0.3265], ["H", 0.8333, 0.0, 0.3265], ["H", 0.6667, 0.1667, 0.3265], ["H", 0.8333, 0.5, 0.3265], ["H", 0.0, 0.8333, 0.3265], ["H", 0.0, 0.3333, 0.3265], ["Si", 0.0036, 0.5086, 0.0015], ["Si", 0.1686, 0.8429, 0.9974], ["Si", 0.0054, 0.0075, 0.9991], ["Si", 0.1648, 0.3339, 0.0021], ["Si", 0.3337, 0.6672, 0.0005], ["Si", 0.3418, 0.1716, 0.0004], ["Si", 0.4952, 0.5028, 0.9988], ["Si", 0.6717, 0.8366, 0.0005], ["Si", 0.4992, 0.9906, 0.0001], ["Si", 0.6718, 0.339, 0.9997], ["Si", 0.8299, 0.6647, 1.0], ["Si", 0.8348, 0.1752, 0.9976], ["C", 0.1709, 0.6763, 0.0126], ["C", 0.3359, 0.0014, 0.0126], ["C", 0.1716, 0.1687, 0.0134], ["C", 0.3319, 0.5009, 0.0138], ["C", 0.5022, 0.83, 0.0141], ["C", 0.5048, 0.3403, 0.0124], ["C", 0.6645, 0.6666, 0.0131], ["C", 0.838, 0.0081, 0.0119], ["C", 0.6652, 0.1667, 0.0118], ["C", 0.8347, 0.5024, 0.0141], ["C", 0.9997, 0.8362, 0.0117], ["C", 0.9987, 0.3371, 0.0135], ["Si", 0.1676, 0.6692, 0.0523], ["Si", 0.3334, 0.9997, 0.0523], ["Si", 0.1674, 0.1665, 0.0527], ["Si", 0.3336, 0.5005, 0.0529], ["Si", 0.5003, 0.8325, 0.0529], ["Si", 0.5011, 0.335, 0.0523], ["Si", 0.6658, 0.6662, 0.0524], ["Si", 0.8344, 0.002, 0.0519], ["Si", 0.6666, 0.1666, 0.0519], ["Si", 0.8332, 0.5002, 0.0529], ["Si", 0.0002, 0.8339, 0.0518], ["Si", 0.999, 0.3335, 0.0527], ["C", 0.1667, 0.5, 0.0656], ["C", 0.3333, 0.8333, 0.0656], ["C", 0.1667, 1.0, 0.0656], ["C", 0.3333, 0.3333, 0.0656], ["C", 0.5, 0.6667, 0.0656], ["C", 0.5, 0.1667, 0.0656], ["C", 0.6667, 0.5, 0.0656], ["C", 0.8333, 0.8333, 0.0656], ["C", 0.6667, 1.0, 0.0656], ["C", 0.8333, 0.3333, 0.0656], ["C", 0.0, 0.6667, 0.0656], ["C", 0.0, 0.1667, 0.0656], ["Si", 0.1667, 0.5, 0.1052], ["Si", 0.3333, 0.8333, 0.1052], ["Si", 0.1667, 1.0, 0.1052], ["Si", 0.3333, 0.3333, 0.1052], ["Si", 0.5, 0.6667, 0.1052], ["Si", 0.5, 0.1667, 0.1052], ["Si", 0.6667, 0.5, 0.1052], ["Si", 0.8333, 0.8333, 0.1052], ["Si", 0.6667, 1.0, 0.1052], ["Si", 0.8333, 0.3333, 0.1052], ["Si", 0.0, 0.6667, 0.1052], ["Si", 0.0, 0.1667, 0.1052], ["C", 0.1667, 0.6667, 0.1183], ["C", 0.3333, 0.0, 0.1183], ["C", 0.1667, 0.1667, 0.1183], ["C", 0.3333, 0.5, 0.1183], ["C", 0.5, 0.8333, 0.1183], ["C", 0.5, 0.3333, 0.1183], ["C", 0.6667, 0.6667, 0.1183], ["C", 0.8333, 0.0, 0.1183], ["C", 0.6667, 0.1667, 0.1183], ["C", 0.8333, 0.5, 0.1183], ["C", 0.0, 0.8333, 0.1183], ["C", 0.0, 0.3333, 0.1183], ["Si", 0.1667, 0.6667, 0.1578], ["Si", 0.3333, 0.0, 0.1578], ["Si", 0.1667, 0.1667, 0.1578], ["Si", 0.3333, 0.5, 0.1578], ["Si", 0.5, 0.8333, 0.1578], ["Si", 0.5, 0.3333, 0.1578], ["Si", 0.6667, 0.6667, 0.1578], ["Si", 0.8333, 0.0, 0.1578], ["Si", 0.6667, 0.1667, 0.1578], ["Si", 0.8333, 0.5, 0.1578], ["Si", 0.0, 0.8333, 0.1578], ["Si", 0.0, 0.3333, 0.1578], ["C", 1.0, 0.5, 0.1708], ["C", 0.1667, 0.8333, 0.1708], ["C", 0.0, 0.0, 0.1708], ["C", 0.1667, 0.3333, 0.1708], ["C", 0.3333, 0.6667, 0.1708], ["C", 0.3333, 0.1667, 0.1708], ["C", 0.5, 0.5, 0.1708], ["C", 0.6667, 0.8333, 0.1708], ["C", 0.5, 1.0, 0.1708], ["C", 0.6667, 0.3333, 0.1708], ["C", 0.8333, 0.6667, 0.1708], ["C", 0.8333, 0.1667, 0.1708], ["Si", 1.0, 0.5, 0.2103], ["Si", 0.1667, 0.8333, 0.2103], ["Si", 0.0, 0.0, 0.2103], ["Si", 0.1667, 0.3333, 0.2103], ["Si", 0.3333, 0.6667, 0.2103], ["Si", 0.3333, 0.1667, 0.2103], ["Si", 0.5, 0.5, 0.2103], ["Si", 0.6667, 0.8333, 0.2103], ["Si", 0.5, 1.0, 0.2103], ["Si", 0.6667, 0.3333, 0.2103], ["Si", 0.8333, 0.6667, 0.2103], ["Si", 0.8333, 0.1667, 0.2103], ["C", 0.1667, 0.6667, 0.2235], ["C", 0.3333, 0.0, 0.2235], ["C", 0.1667, 0.1667, 0.2235], ["C", 0.3333, 0.5, 0.2235], ["C", 0.5, 0.8333, 0.2235], ["C", 0.5, 0.3333, 0.2235], ["C", 0.6667, 0.6667, 0.2235], ["C", 0.8333, 0.0, 0.2235], ["C", 0.6667, 0.1667, 0.2235], ["C", 0.8333, 0.5, 0.2235], ["C", 0.0, 0.8333, 0.2235], ["C", 0.0, 0.3333, 0.2235], ["H", 0.1667, 0.6667, 0.2459], ["H", 0.3333, 0.0, 0.2459], ["H", 0.1667, 0.1667, 0.2459], ["H", 0.3333, 0.5, 0.2459], ["H", 0.5, 0.8333, 0.2459], ["H", 0.5, 0.3333, 0.2459], ["H", 0.6667, 0.6667, 0.2459], ["H", 0.8333, 0.0, 0.2459], ["H", 0.6667, 0.1667, 0.2459], ["H", 0.8333, 0.5, 0.2459], ["H", 0.0, 0.8333, 0.2459], ["H", 0.0, 0.3333, 0.2459], ["Zr", 0.8789, 0.3952, 0.9361], ["Zr", 0.9585, 0.2217, 0.8534], ["O", 0.6755, 0.3474, 0.6063], ["O", 0.315, 0.1557, 0.6609], ["Ca", 0.9843, 0.1661, 0.931], ["O", 0.5003, 0.4938, 0.607], ["O", 0.4499, 0.0304, 0.7916], ["O", 0.6305, 0.9683, 0.7216], ["Ca", 0.8622, 0.8248, 0.9384], ["Ca", 0.8262, 0.3197, 0.6322], ["Ca", 0.2138, 0.9008, 0.8053], ["O", 0.3549, 0.077, 0.908], ["Zr", 0.436, 0.8096, 0.7057], ["Ca", 0.802, 0.4655, 0.8725], ["Ca", 0.164, 0.5085, 0.6362], ["O", 0.3542, 0.6422, 0.9152], ["O", 0.5701, 0.5325, 0.6706], ["O", 0.3738, 0.9345, 0.7286], ["Zr", 0.8611, 0.8932, 0.6328], ["O", 0.2574, 0.0708, 0.8402], ["O", 0.1635, 0.3313, 0.6074], ["O", 0.6822, 0.8396, 0.9665], ["O", 0.7966, 0.7089, 0.7719], ["O", 0.6608, 0.7505, 0.9131], ["Ca", 0.2853, 0.2458, 0.7587], ["O", 0.3597, 0.1725, 0.9663], ["O", 0.3893, 0.3331, 0.799], ["O", 0.2897, 0.7215, 0.8117], ["Zr", 0.2785, 0.4584, 0.9378], ["O", 0.4933, 0.9542, 0.9668], ["Zr", 0.213, 0.0643, 0.9353], ["O", 0.4131, 0.8554, 0.6679], ["Ca", 0.6465, 0.5006, 0.9369], ["O", 0.999, 0.4982, 0.6057], ["O", 0.6218, 0.2499, 0.7411], ["O", 0.9905, 0.0892, 0.6568], ["O", 0.4961, 0.0067, 0.6069], ["O", 0.4729, 0.4985, 0.9639], ["O", 0.7041, 0.3032, 0.9102], ["Ca", 0.7536, 0.4928, 0.7559], ["O", 0.27, 0.4021, 0.661], ["Zr", 0.1023, 0.4626, 0.7442], ["Ca", 0.4572, 0.165, 0.6975], ["Ca", 0.55, 0.1212, 0.8801], ["O", 0.9773, 0.4891, 0.6624], ["O", 0.9083, 0.7821, 0.6612], ["O", 0.1738, 0.3224, 0.8466], ["Zr", 0.5287, 0.8044, 0.9363], ["O", 0.0703, 0.4118, 0.9235], ["O", 0.811, 0.6485, 0.9665], ["Zr", 0.5509, 0.0502, 0.7538], ["Zr", 0.3936, 0.4777, 0.6956], ["O", 0.2742, 0.5846, 0.7158], ["O", 0.8109, 0.5913, 0.714], ["Ca", 0.5448, 0.136, 0.941], ["O", 0.3864, 0.3245, 0.7178], ["O", 0.5706, 0.9643, 0.9109], ["O", 0.9067, 0.3729, 0.8425], ["Ca", 0.8652, 0.074, 0.698], ["Zr", 0.7539, 0.7123, 0.6908], ["Ca", 0.1616, 0.6845, 0.9346], ["Ca", 0.6848, 0.8135, 0.7498], ["O", 0.0402, 0.9746, 0.909], ["O", 0.1348, 0.0112, 0.7751], ["O", 0.3254, 0.1725, 0.6075], ["O", 0.5691, 0.7277, 0.8239], ["O", 0.6481, 0.2202, 0.6679], ["Zr", 0.5085, 0.8731, 0.8136], ["Ca", 0.8088, 0.7848, 0.8145], ["O", 0.958, 0.3046, 0.7217], ["O", 0.1716, 0.8652, 0.9624], ["O", 0.0276, 0.0231, 0.6063], ["O", 0.836, 0.7094, 0.6071], ["O", 0.7071, 0.8616, 0.6633], ["Ca", 0.1444, 0.155, 0.8117], ["O", 0.3396, 0.6667, 0.6081], ["O", 0.8387, 0.1981, 0.963], ["O", 0.6346, 0.946, 0.7786], ["Ca", 0.0592, 0.9171, 0.8645], ["O", 0.9801, 0.7305, 0.8332], ["Ca", 0.627, 0.0028, 0.6404], ["O", 0.1769, 0.3866, 0.7732], ["Ca", 0.3213, 0.9785, 0.634], ["O", 0.1547, 0.8235, 0.6073], ["O", 0.5887, 0.0023, 0.846], ["O", 0.0204, 0.0221, 0.9646], ["Ca", 0.6869, 0.9058, 0.8771], ["O", 0.5618, 0.3312, 0.861], ["Ca", 0.9979, 0.8249, 0.7454], ["Ca", 0.9761, 0.6568, 0.6336], ["O", 0.8205, 0.1432, 0.6081], ["O", 0.9986, 0.5504, 0.7646], ["Ca", 0.4911, 0.2259, 0.8195], ["O", 0.9261, 0.0222, 0.8377], ["O", 0.2541, 0.2752, 0.9188], ["O", 0.0056, 0.5261, 0.9678], ["O", 0.8636, 0.884, 0.7179], ["Ca", 0.3315, 0.2609, 0.874], ["Ca", 0.5259, 0.3455, 0.6366], ["Ca", 0.347, 0.5087, 0.813], ["O", 0.3311, 0.6575, 0.966], ["Ca", 0.0365, 0.5659, 0.8138], ["O", 0.6857, 0.3485, 0.9652], ["Ca", 0.828, 0.3941, 0.6966], ["Ca", 0.5103, 0.6586, 0.6339], ["O", 0.8751, 0.1402, 0.8888], ["Zr", 0.1805, 0.1999, 0.6372], ["O", 0.9202, 0.5783, 0.9148], ["O", 0.1562, 0.3279, 0.9684], ["O", 0.5495, 0.6851, 0.7113], ["O", 0.675, 0.8426, 0.6076]]}, "structure_after_r2scan": {"lattice_angstrom": [[9.228, 5.328, 0.0], [-9.228, 5.328, 0.0], [0.0, 0.0, 47.879]], "sites_fractional": [["Si", 0.9997, 0.4986, 0.5714], ["Si", 0.1641, 0.8297, 0.5728], ["Si", 0.0058, 0.0031, 0.5711], ["Si", 0.1653, 0.3324, 0.5724], ["Si", 0.334, 0.6665, 0.5737], ["Si", 0.3321, 0.1667, 0.5724], ["Si", 0.4986, 0.4971, 0.5727], ["Si", 0.6669, 0.8336, 0.5723], ["Si", 0.5, 0.0022, 0.5728], ["Si", 0.6687, 0.336, 0.5722], ["Si", 0.8322, 0.6729, 0.5723], ["Si", 0.8306, 0.1608, 0.5735], ["C", 0.1679, 0.6659, 0.5594], ["C", 0.3314, 0.999, 0.5599], ["C", 0.1685, 0.1691, 0.5587], ["C", 0.3325, 0.4994, 0.5598], ["C", 0.5005, 0.8345, 0.5601], ["C", 0.4997, 0.3319, 0.5594], ["C", 0.6639, 0.6662, 0.5594], ["C", 0.835, 0.9982, 0.5595], ["C", 0.6676, 0.1675, 0.5596], ["C", 0.8343, 0.5048, 0.5596], ["C", 0.0012, 0.8347, 0.559], ["C", 0.9975, 0.3297, 0.5596], ["Si", 0.1673, 0.6666, 0.52], ["Si", 0.3329, 0.9998, 0.5202], ["Si", 0.1671, 0.1672, 0.5195], ["Si", 0.333, 0.4999, 0.5202], ["Si", 0.4999, 0.8332, 0.5202], ["Si", 0.4997, 0.3327, 0.5199], ["Si", 0.6659, 0.6664, 0.5199], ["Si", 0.8335, 0.9996, 0.5199], ["Si", 0.6669, 0.1668, 0.5201], ["Si", 0.8334, 0.5012, 0.52], ["Si", 0.0002, 0.8333, 0.5197], ["Si", 0.9993, 0.3322, 0.52], ["C", 0.1667, 0.5, 0.5067], ["C", 0.3333, 0.8333, 0.5067], ["C", 0.1667, 1.0, 0.5067], ["C", 0.3333, 0.3333, 0.5067], ["C", 0.5, 0.6667, 0.5067], ["C", 0.5, 0.1667, 0.5067], ["C", 0.6667, 0.5, 0.5067], ["C", 0.8333, 0.8333, 0.5067], ["C", 0.6667, 1.0, 0.5067], ["C", 0.8333, 0.3333, 0.5067], ["C", 0.0, 0.6667, 0.5067], ["C", 0.0, 0.1667, 0.5067], ["Si", 0.1667, 0.5, 0.4672], ["Si", 0.3333, 0.8333, 0.4672], ["Si", 0.1667, 1.0, 0.4672], ["Si", 0.3333, 0.3333, 0.4672], ["Si", 0.5, 0.6667, 0.4672], ["Si", 0.5, 0.1667, 0.4672], ["Si", 0.6667, 0.5, 0.4672], ["Si", 0.8333, 0.8333, 0.4672], ["Si", 0.6667, 1.0, 0.4672], ["Si", 0.8333, 0.3333, 0.4672], ["Si", 0.0, 0.6667, 0.4672], ["Si", 0.0, 0.1667, 0.4672], ["C", 0.1667, 0.6667, 0.454], ["C", 0.3333, 0.0, 0.454], ["C", 0.1667, 0.1667, 0.454], ["C", 0.3333, 0.5, 0.454], ["C", 0.5, 0.8333, 0.454], ["C", 0.5, 0.3333, 0.454], ["C", 0.6667, 0.6667, 0.454], ["C", 0.8333, 0.0, 0.454], ["C", 0.6667, 0.1667, 0.454], ["C", 0.8333, 0.5, 0.454], ["C", 0.0, 0.8333, 0.454], ["C", 0.0, 0.3333, 0.454], ["Si", 0.1667, 0.6667, 0.4146], ["Si", 0.3333, 0.0, 0.4146], ["Si", 0.1667, 0.1667, 0.4146], ["Si", 0.3333, 0.5, 0.4146], ["Si", 0.5, 0.8333, 0.4146], ["Si", 0.5, 0.3333, 0.4146], ["Si", 0.6667, 0.6667, 0.4146], ["Si", 0.8333, 0.0, 0.4146], ["Si", 0.6667, 0.1667, 0.4146], ["Si", 0.8333, 0.5, 0.4146], ["Si", 0.0, 0.8333, 0.4146], ["Si", 0.0, 0.3333, 0.4146], ["C", 1.0, 0.5, 0.4016], ["C", 0.1667, 0.8333, 0.4016], ["C", 0.0, 0.0, 0.4016], ["C", 0.1667, 0.3333, 0.4016], ["C", 0.3333, 0.6667, 0.4016], ["C", 0.3333, 0.1667, 0.4016], ["C", 0.5, 0.5, 0.4016], ["C", 0.6667, 0.8333, 0.4016], ["C", 0.5, 1.0, 0.4016], ["C", 0.6667, 0.3333, 0.4016], ["C", 0.8333, 0.6667, 0.4016], ["C", 0.8333, 0.1667, 0.4016], ["Si", 1.0, 0.5, 0.362], ["Si", 0.1667, 0.8333, 0.362], ["Si", 0.0, 0.0, 0.362], ["Si", 0.1667, 0.3333, 0.362], ["Si", 0.3333, 0.6667, 0.362], ["Si", 0.3333, 0.1667, 0.362], ["Si", 0.5, 0.5, 0.362], ["Si", 0.6667, 0.8333, 0.362], ["Si", 0.5, 1.0, 0.362], ["Si", 0.6667, 0.3333, 0.362], ["Si", 0.8333, 0.6667, 0.362], ["Si", 0.8333, 0.1667, 0.362], ["C", 0.1667, 0.6667, 0.3488], ["C", 0.3333, 0.0, 0.3488], ["C", 0.1667, 0.1667, 0.3488], ["C", 0.3333, 0.5, 0.3488], ["C", 0.5, 0.8333, 0.3488], ["C", 0.5, 0.3333, 0.3488], ["C", 0.6667, 0.6667, 0.3488], ["C", 0.8333, 0.0, 0.3488], ["C", 0.6667, 0.1667, 0.3488], ["C", 0.8333, 0.5, 0.3488], ["C", 0.0, 0.8333, 0.3488], ["C", 0.0, 0.3333, 0.3488], ["H", 0.1667, 0.6667, 0.3265], ["H", 0.3333, 0.0, 0.3265], ["H", 0.1667, 0.1667, 0.3265], ["H", 0.3333, 0.5, 0.3265], ["H", 0.5, 0.8333, 0.3265], ["H", 0.5, 0.3333, 0.3265], ["H", 0.6667, 0.6667, 0.3265], ["H", 0.8333, 0.0, 0.3265], ["H", 0.6667, 0.1667, 0.3265], ["H", 0.8333, 0.5, 0.3265], ["H", 0.0, 0.8333, 0.3265], ["H", 0.0, 0.3333, 0.3265], ["Si", 0.0012, 0.5048, 0.0013], ["Si", 0.1667, 0.8387, 0.9979], ["Si", 0.0038, 0.0044, 0.9993], ["Si", 0.1626, 0.3309, 0.002], ["Si", 0.331, 0.6635, 0.0007], ["Si", 0.3398, 0.1685, 0.0003], ["Si", 0.4931, 0.4997, 0.9988], ["Si", 0.6703, 0.8342, 0.0008], ["Si", 0.4967, 0.9871, 0.0002], ["Si", 0.6696, 0.3362, 0.9994], ["Si", 0.8288, 0.6624, 1.0], ["Si", 0.8328, 0.1716, 0.998], ["C", 0.1685, 0.6725, 0.0125], ["C", 0.3343, 0.9988, 0.0126], ["C", 0.1702, 0.1666, 0.0132], ["C", 0.3298, 0.4979, 0.0137], ["C", 0.5006, 0.8272, 0.0141], ["C", 0.5029, 0.3375, 0.0122], ["C", 0.6634, 0.6643, 0.0129], ["C", 0.8367, 0.0054, 0.0119], ["C", 0.6631, 0.1641, 0.0115], ["C", 0.833, 0.4998, 0.0138], ["C", 0.9983, 0.8336, 0.0118], ["C", 0.9974, 0.3346, 0.0134], ["Si", 0.1672, 0.6684, 0.0524], ["Si", 0.3331, 0.9992, 0.0523], ["Si", 0.1673, 0.1661, 0.0526], ["Si", 0.3332, 0.4999, 0.0528], ["Si", 0.4999, 0.8318, 0.053], ["Si", 0.5008, 0.3345, 0.0522], ["Si", 0.6654, 0.6656, 0.0524], ["Si", 0.8342, 0.0015, 0.052], ["Si", 0.666, 0.1662, 0.0519], ["Si", 0.8328, 0.4996, 0.0528], ["Si", 0.9998, 0.8333, 0.0519], ["Si", 0.9987, 0.3331, 0.0527], ["C", 0.1667, 0.5, 0.0656], ["C", 0.3333, 0.8333, 0.0656], ["C", 0.1667, 1.0, 0.0656], ["C", 0.3333, 0.3333, 0.0656], ["C", 0.5, 0.6667, 0.0656], ["C", 0.5, 0.1667, 0.0656], ["C", 0.6667, 0.5, 0.0656], ["C", 0.8333, 0.8333, 0.0656], ["C", 0.6667, 1.0, 0.0656], ["C", 0.8333, 0.3333, 0.0656], ["C", 0.0, 0.6667, 0.0656], ["C", 0.0, 0.1667, 0.0656], ["Si", 0.1667, 0.5, 0.1052], ["Si", 0.3333, 0.8333, 0.1052], ["Si", 0.1667, 1.0, 0.1052], ["Si", 0.3333, 0.3333, 0.1052], ["Si", 0.5, 0.6667, 0.1052], ["Si", 0.5, 0.1667, 0.1052], ["Si", 0.6667, 0.5, 0.1052], ["Si", 0.8333, 0.8333, 0.1052], ["Si", 0.6667, 1.0, 0.1052], ["Si", 0.8333, 0.3333, 0.1052], ["Si", 0.0, 0.6667, 0.1052], ["Si", 0.0, 0.1667, 0.1052], ["C", 0.1667, 0.6667, 0.1183], ["C", 0.3333, 0.0, 0.1183], ["C", 0.1667, 0.1667, 0.1183], ["C", 0.3333, 0.5, 0.1183], ["C", 0.5, 0.8333, 0.1183], ["C", 0.5, 0.3333, 0.1183], ["C", 0.6667, 0.6667, 0.1183], ["C", 0.8333, 0.0, 0.1183], ["C", 0.6667, 0.1667, 0.1183], ["C", 0.8333, 0.5, 0.1183], ["C", 0.0, 0.8333, 0.1183], ["C", 0.0, 0.3333, 0.1183], ["Si", 0.1667, 0.6667, 0.1578], ["Si", 0.3333, 0.0, 0.1578], ["Si", 0.1667, 0.1667, 0.1578], ["Si", 0.3333, 0.5, 0.1578], ["Si", 0.5, 0.8333, 0.1578], ["Si", 0.5, 0.3333, 0.1578], ["Si", 0.6667, 0.6667, 0.1578], ["Si", 0.8333, 0.0, 0.1578], ["Si", 0.6667, 0.1667, 0.1578], ["Si", 0.8333, 0.5, 0.1578], ["Si", 0.0, 0.8333, 0.1578], ["Si", 0.0, 0.3333, 0.1578], ["C", 1.0, 0.5, 0.1708], ["C", 0.1667, 0.8333, 0.1708], ["C", 0.0, 0.0, 0.1708], ["C", 0.1667, 0.3333, 0.1708], ["C", 0.3333, 0.6667, 0.1708], ["C", 0.3333, 0.1667, 0.1708], ["C", 0.5, 0.5, 0.1708], ["C", 0.6667, 0.8333, 0.1708], ["C", 0.5, 1.0, 0.1708], ["C", 0.6667, 0.3333, 0.1708], ["C", 0.8333, 0.6667, 0.1708], ["C", 0.8333, 0.1667, 0.1708], ["Si", 1.0, 0.5, 0.2103], ["Si", 0.1667, 0.8333, 0.2103], ["Si", 0.0, 0.0, 0.2103], ["Si", 0.1667, 0.3333, 0.2103], ["Si", 0.3333, 0.6667, 0.2103], ["Si", 0.3333, 0.1667, 0.2103], ["Si", 0.5, 0.5, 0.2103], ["Si", 0.6667, 0.8333, 0.2103], ["Si", 0.5, 1.0, 0.2103], ["Si", 0.6667, 0.3333, 0.2103], ["Si", 0.8333, 0.6667, 0.2103], ["Si", 0.8333, 0.1667, 0.2103], ["C", 0.1667, 0.6667, 0.2235], ["C", 0.3333, 0.0, 0.2235], ["C", 0.1667, 0.1667, 0.2235], ["C", 0.3333, 0.5, 0.2235], ["C", 0.5, 0.8333, 0.2235], ["C", 0.5, 0.3333, 0.2235], ["C", 0.6667, 0.6667, 0.2235], ["C", 0.8333, 0.0, 0.2235], ["C", 0.6667, 0.1667, 0.2235], ["C", 0.8333, 0.5, 0.2235], ["C", 0.0, 0.8333, 0.2235], ["C", 0.0, 0.3333, 0.2235], ["H", 0.1667, 0.6667, 0.2459], ["H", 0.3333, 0.0, 0.2459], ["H", 0.1667, 0.1667, 0.2459], ["H", 0.3333, 0.5, 0.2459], ["H", 0.5, 0.8333, 0.2459], ["H", 0.5, 0.3333, 0.2459], ["H", 0.6667, 0.6667, 0.2459], ["H", 0.8333, 0.0, 0.2459], ["H", 0.6667, 0.1667, 0.2459], ["H", 0.8333, 0.5, 0.2459], ["H", 0.0, 0.8333, 0.2459], ["H", 0.0, 0.3333, 0.2459], ["Zr", 0.8705, 0.3821, 0.9366], ["Zr", 0.9481, 0.1836, 0.8541], ["O", 0.676, 0.3457, 0.6062], ["O", 0.3127, 0.1453, 0.6608], ["Ca", 0.9795, 0.158, 0.9322], ["O", 0.4995, 0.4915, 0.6066], ["O", 0.4298, 0.9888, 0.7921], ["O", 0.6209, 0.9459, 0.7219], ["Ca", 0.8547, 0.823, 0.9391], ["Ca", 0.8235, 0.3135, 0.6315], ["Ca", 0.1936, 0.8601, 0.8052], ["O", 0.3498, 0.0616, 0.9088], ["Zr", 0.4286, 0.788, 0.705], ["Ca", 0.7872, 0.4252, 0.8727], ["Ca", 0.1624, 0.4995, 0.6352], ["O", 0.3433, 0.6296, 0.9152], ["O", 0.5652, 0.5131, 0.6704], ["O", 0.3608, 0.9066, 0.7281], ["Zr", 0.8578, 0.8788, 0.6323], ["O", 0.2409, 0.0296, 0.8403], ["O", 0.1606, 0.3229, 0.6072], ["O", 0.6806, 0.8376, 0.9666], ["O", 0.7826, 0.6788, 0.7713], ["O", 0.6454, 0.7225, 0.915], ["Ca", 0.2724, 0.2134, 0.7583], ["O", 0.3563, 0.1662, 0.966], ["O", 0.3734, 0.2945, 0.7991], ["O", 0.2743, 0.682, 0.8118], ["Zr", 0.2725, 0.4454, 0.9372], ["O", 0.4883, 0.9469, 0.9668], ["Zr", 0.2054, 0.0448, 0.9366], ["O", 0.4119, 0.8379, 0.6672], ["Ca", 0.6457, 0.5054, 0.937], ["O", 0.998, 0.4919, 0.6053], ["O", 0.6041, 0.2196, 0.7436], ["O", 0.9851, 0.0739, 0.6568], ["O", 0.4975, 0.0059, 0.6068], ["O", 0.4696, 0.4954, 0.9638], ["O", 0.7069, 0.2683, 0.9089], ["Ca", 0.7425, 0.4642, 0.7556], ["O", 0.2678, 0.392, 0.6603], ["Zr", 0.0967, 0.4367, 0.744], ["Ca", 0.457, 0.1517, 0.6969], ["Ca", 0.5353, 0.0869, 0.8806], ["O", 0.978, 0.4831, 0.6619], ["O", 0.9018, 0.7641, 0.661], ["O", 0.163, 0.2842, 0.847], ["Zr", 0.5162, 0.7884, 0.9384], ["O", 0.0611, 0.3985, 0.923], ["O", 0.8125, 0.6482, 0.9663], ["Zr", 0.5337, 0.0178, 0.7543], ["Zr", 0.3871, 0.4571, 0.6953], ["O", 0.2674, 0.5617, 0.716], ["O", 0.8023, 0.5692, 0.7139], ["Ca", 0.5406, 0.1284, 0.9414], ["O", 0.3773, 0.3028, 0.7179], ["O", 0.5601, 0.9411, 0.9113], ["O", 0.8933, 0.3316, 0.8421], ["Ca", 0.8549, 0.051, 0.6975], ["Zr", 0.7465, 0.6924, 0.6901], ["Ca", 0.1525, 0.6728, 0.935], ["Ca", 0.6752, 0.7878, 0.7493], ["O", 0.0393, 0.9474, 0.9088], ["O", 0.1204, 0.9771, 0.7749], ["O", 0.3226, 0.1668, 0.6072], ["O", 0.5541, 0.6895, 0.8226], ["O", 0.6519, 0.2038, 0.6683], ["Zr", 0.4915, 0.8352, 0.8138], ["Ca", 0.7936, 0.7513, 0.8142], ["O", 0.9554, 0.2824, 0.7206], ["O", 0.1694, 0.8576, 0.9627], ["O", 0.0227, 0.015, 0.6062], ["O", 0.8355, 0.7025, 0.6066], ["O", 0.7025, 0.8434, 0.6633], ["Ca", 0.1315, 0.1179, 0.8121], ["O", 0.3382, 0.663, 0.6079], ["O", 0.8346, 0.1914, 0.9633], ["O", 0.6173, 0.9106, 0.7787], ["Ca", 0.0429, 0.8766, 0.8651], ["O", 0.9676, 0.6956, 0.8317], ["Ca", 0.6291, 0.9933, 0.6391], ["O", 0.1677, 0.3559, 0.7728], ["Ca", 0.3215, 0.9695, 0.6336], ["O", 0.1531, 0.8199, 0.607], ["O", 0.5695, 0.9619, 0.8464], ["O", 0.0188, 0.0166, 0.9646], ["Ca", 0.6681, 0.8712, 0.8788], ["O", 0.5469, 0.2934, 0.8606], ["Ca", 0.9841, 0.7936, 0.7446], ["Ca", 0.9764, 0.6495, 0.6326], ["O", 0.819, 0.1404, 0.6076], ["O", 0.988, 0.5207, 0.7641], ["Ca", 0.471, 0.1837, 0.8199], ["O", 0.914, 0.9874, 0.8372], ["O", 0.2442, 0.2593, 0.9188], ["O", 0.0022, 0.5191, 0.9674], ["O", 0.8562, 0.8624, 0.718], ["Ca", 0.3173, 0.2221, 0.8756], ["Ca", 0.5193, 0.338, 0.6351], ["Ca", 0.3347, 0.4711, 0.814], ["O", 0.3257, 0.6514, 0.966], ["Ca", 0.0234, 0.5267, 0.8141], ["O", 0.6818, 0.3445, 0.9644], ["Ca", 0.833, 0.3812, 0.6958], ["Ca", 0.5049, 0.6509, 0.634], ["O", 0.8687, 0.0982, 0.8894], ["Zr", 0.1751, 0.188, 0.6365], ["O", 0.9002, 0.5568, 0.9137], ["O", 0.1517, 0.3221, 0.9683], ["O", 0.5423, 0.6642, 0.7107], ["O", 0.6741, 0.8371, 0.6076]]}, "definitions": "The barrier for holes is the channel's valence edge less the insulator's, and that for electrons is the insulator's conduction edge less the channel's. By our own rule, the glass's valence edge passes over one filled level for every 20 anions, which in oxides usually puts it 0.2 to 0.7 eV under the highest, and with nitrogen can put it further. Its conduction edge passes over up to as many empty levels that are spread over fewer than ten atoms.", "run_times": ["r²SCAN and HSE06 on the channel's crystal (8 atoms): 8 s on 16 vCPUs (Intel Xeon).", "melt, quench and vibrations of the glass with PET-MAD, 6 runs (108 atoms): 2,008 to 2,227 s each on 4 vCPUs (AMD EPYC).", "r²SCAN relaxation of the glass in the DFT code, 6 runs (108 atoms): 171 to 905 s each on 16 vCPUs (Intel Xeon).", "levels of the glass in the DFT code, once with HSE06 and twice with dielectric-dependent PBE0, 6 runs (108 atoms): 386 to 726 s each on 16 vCPUs (Intel Xeon).", "melt and quench of the insulator on the channel with PET-MAD, 10 runs (279 atoms): 789 to 1,570 s each on 16 vCPUs (AMD EPYC, Intel Xeon).", "r²SCAN relaxation of the stack in the DFT code, 10 runs (375 atoms): 189 to 492 s each on 16 vCPUs (Intel Xeon)."]}